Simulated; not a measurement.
{"series": "Core levels after a step on amorphous SiO₂ with 4.1 OH per nm²: first SnL₄ binds at O–H and loses L as HL; and in this step the grafted group loses L as HL to another O–H", "what_changes": "the ligand L", "about": "These values are gathered from the members' own records, and the series may have further members that aren't given here. A pair of members is compared in the methods that have both. The methods disagree on it if two put it in opposite orders, each by more than any stated margin, and it's otherwise too close to tell if one is within that margin. Signs are counted likewise. A percentage is null where the mean size is within the margin. Agreement between methods doesn't show that they're right.", "quantities": [{"quantity": "Sn 3d5/2 binding energy from the clean face's vacuum level, in eV", "methods_and_checks": ["Plane-wave PAW DFT in VASP 6.6.1, as the difference of total energies with and without a core hole, corrected on a surface for the hole's periodic images. Each functional takes the same structure, which r²SCAN+rVV10 in our DFT code relaxed, mostly from a learned potential's proposal. Each element's binding energies are tied to one measured line, so the functionals' agreement on their size shows little, and it's their changes between members that test them. The runs have a frozen core, and on our test molecules r²SCAN's 2p shifts of Al, Si, P and S were on average 6 to 7% larger than all-electron PySCF's, by up to 0.6 eV, and some metals' were off by as large a share or more. A small shift whose initial- and final-state parts nearly cancel can be off by a larger one. A member with unlike atoms of an element gives the sort that its note names. Unless the quantity names an element, that atom can be of another element from one member to the next, as the one that binds comes first. Outside metals each face has its own zero, its vacuum level, so a change of binding energy between faces includes that of their potentials, and spectra wouldn't show it as it stands. Members can differ in their site and coverage, and their own records have the known errors."], "members": [{"member": "Br", "note": "3d5/2 of Sn in Br2Sn, bonded to 2 Br, and to 2 O of the surface; its sort is unchecked against measurements", "r²SCAN": 494.31, "HSE06": 494.41, "PBEsol": 494.03}, {"member": "Cl", "note": "3d5/2 of Sn in Cl2Sn, bonded to 2 Cl, and to 2 O of the surface; its sort is unchecked against measurements", "r²SCAN": 494.07, "HSE06": 494.19, "PBEsol": 493.8}, {"member": "NMe₂", "note": "3d5/2 of Sn in C4H12N2Sn, bonded to 2 N, and to 2 O of the surface; its sort is unchecked against measurements", "r²SCAN": 493.24, "HSE06": 493.39, "PBEsol": 493.01}], "agreement": {"margin": 0.1, "all methods": {"on_each_member's_sign": {"agree": 3, "disagree": 0}, "on_each_pair's_order": {"agree": 3, "disagree": 0}}, "HSE06 against r²SCAN": {"on_each_member's_sign": {"agree": 3, "disagree": 0}, "on_each_pair's_order": {"agree": 3, "disagree": 0}, "mean_difference": 0.123, "mean_absolute_difference_as_percent_of_the_mean_size": 0.0, "mean_absolute_difference_in_changes_between_members_as_percent_of_their_mean_size": 4.7}, "PBEsol against r²SCAN": {"on_each_member's_sign": {"agree": 3, "disagree": 0}, "on_each_pair's_order": {"agree": 3, "disagree": 0}, "mean_difference": -0.26, "mean_absolute_difference_as_percent_of_the_mean_size": 0.1, "mean_absolute_difference_in_changes_between_members_as_percent_of_their_mean_size": 4.7}}}, {"quantity": "shift from the substrate's own line, of a surface atom that the species has changed, in eV", "methods_and_checks": ["Plane-wave PAW DFT in VASP 6.6.1, as the difference of total energies with and without a core hole, corrected on a surface for the hole's periodic images. Each functional takes the same structure, which r²SCAN+rVV10 in our DFT code relaxed, mostly from a learned potential's proposal. Each element's binding energies are tied to one measured line, so the functionals' agreement on their size shows little, and it's their changes between members that test them. The runs have a frozen core, and on our test molecules r²SCAN's 2p shifts of Al, Si, P and S were on average 6 to 7% larger than all-electron PySCF's, by up to 0.6 eV, and some metals' were off by as large a share or more. A small shift whose initial- and final-state parts nearly cancel can be off by a larger one. A member with unlike atoms of an element gives the sort that its note names. Unless the quantity names an element, that atom can be of another element from one member to the next, as the one that binds comes first. Outside metals each face has its own zero, its vacuum level, so a change of binding energy between faces includes that of their potentials, and spectra wouldn't show it as it stands. Members can differ in their site and coverage, and their own records have the known errors."], "members": [{"member": "Br", "note": "1s of surface O bonded to Si, and to Sn of the species; its sort is unchecked against measurements", "r²SCAN": -0.54, "HSE06": -0.51, "PBEsol": -0.49}, {"member": "Cl", "note": "1s of surface O bonded to Si, and to Sn of the species; its sort is unchecked against measurements", "r²SCAN": -0.6, "HSE06": -0.56, "PBEsol": -0.52}, {"member": "NMe₂", "note": "1s of surface O bonded to Si, and to Sn of the species; its sort is unchecked against measurements", "r²SCAN": -0.77, "HSE06": -0.73, "PBEsol": -0.71}], "agreement": {"margin": 0.1, "all methods": {"on_each_member's_sign": {"agree": 3, "disagree": 0}, "on_each_pair's_order": {"agree": 2, "disagree": 0, "too_close_to_tell": 1}}, "HSE06 against r²SCAN": {"on_each_member's_sign": {"agree": 3, "disagree": 0}, "on_each_pair's_order": {"agree": 2, "disagree": 0, "too_close_to_tell": 1}, "mean_difference": 0.0367, "mean_absolute_difference_as_percent_of_the_mean_size": 5.8, "mean_absolute_difference_in_changes_between_members_as_percent_of_their_mean_size": 4.3}, "PBEsol against r²SCAN": {"on_each_member's_sign": {"agree": 3, "disagree": 0}, "on_each_pair's_order": {"agree": 2, "disagree": 0, "too_close_to_tell": 1}, "mean_difference": 0.0633, "mean_absolute_difference_as_percent_of_the_mean_size": 9.9, "mean_absolute_difference_in_changes_between_members_as_percent_of_their_mean_size": 13.0}}}]}